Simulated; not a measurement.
{"formula": "ZnNiFeF6", "space_group": "P4_2nm", "property": "magnetic ordering temperature, exchange couplings and magnons", "method": {"name": "r²SCAN+U (U = 2.4 eV on Ni and 2.5 eV on Fe) fit to collinear orders' energies, with a classical Monte Carlo", "program": "The DFT code and UppASD 6.0.2", "known_error": "On oxides and fluorides with a U it was mostly too low, and came within a quarter of the measured ordering temperature for 7 of 9 in our first test but only 1 of 11 in a second, where it gave 0.1 to 2 times the measured one, and it was far too high for a ferromagnetic iodide."}, "notes": ["These values belong to the calculated collinear order, which may well not be the real one, and another order would have others.", "The couplings are from the energies of collinear orders, with the relaxed crystal held. 21 runs were made, in cells of up to 36 atoms. The k-meshes have 24 to 75 points.", "In a ferrimagnet the Curie–Weiss temperature describes only the susceptibility far above the transition, and says little about the transition itself.", "The Curie–Weiss temperature is much rougher than an ordering temperature, and can have the wrong sign where couplings compete.", "A coupling's neighbours are the number of such pairs that an atom of its first site has, on average.", "With a U the couplings and magnons may still be too strong. Classical spins order too low, which can hide that in the temperature.", "The remaining notes are on the crystal's structure and ground state.", "In our tests on five chlorides and bromides, the gap in r²SCAN with a U was up to 1.5 eV too narrow. We have tested no fluoride, whose gap may be several eV too narrow.", "r²SCAN+U can choose the wrong magnetic order, or give one to a crystal that really has none."], "caution": "The crystal's structure or ground state is in some doubt; see the notes after the results.", "structure": {"cell": {"a": 4.691, "c": 9.511}, "sites": [["Zn", "2a", 0, 0, 0], ["Ni", "2a", 0, 0, 0.3345], ["Fe", "2a", 0, 0, 0.6676], ["F", "4c", 0.1947, 0.1947, 0.1688], ["F", "4c", 0.1981, 0.1981, 0.4953], ["F", "4c", 0.2002, 0.2002, 0.8382]], "relaxed_in": "r²SCAN+U (U = 2.4 eV on Ni and 2.5 eV on Fe)", "starting_structure": "a calculated one from the Alexandria database"}, "values": {"curie_temperature_K": 15, "mean_field_temperature_K": 32, "curie_weiss_temperature_K": -28, "model_keeps_the_order": true, "magnon_bandwidth_meV": 8.0, "spin_wave_stiffness_meV_Å2": 19, "exchange_stiffness_pJ_per_m": 0.14, "mean_spins_with_what_they_induce_μB": {"Ni": 2.0, "Fe": 4.0}, "chief_couplings": [{"pair": "Ni–Fe", "distance_Å": 3.17, "neighbours": 1, "spins": "opposed", "J_meV": 0.56}, {"pair": "Ni–Fe", "distance_Å": 3.68, "neighbours": 2, "spins": "opposed", "J_meV": -3.29}, {"pair": "Ni–Fe", "distance_Å": 3.68, "neighbours": 2, "spins": "opposed", "J_meV": -1.01}, {"pair": "Ni–Fe", "distance_Å": 5.66, "neighbours": 4, "spins": "opposed", "J_meV": -0.12}, {"pair": "Ni–Fe", "distance_Å": 6.34, "neighbours": 1, "spins": "opposed", "J_meV": -0.07}, {"pair": "Ni–Ni", "distance_Å": 4.69, "neighbours": 4, "spins": "parallel", "J_meV": -0.02}, {"pair": "Ni–Ni", "distance_Å": 5.8, "neighbours": 8, "spins": "parallel", "J_meV": 0.02}, {"pair": "Ni–Ni", "distance_Å": 6.63, "neighbours": 2, "spins": "parallel", "J_meV": -0.25}, {"pair": "Fe–Fe", "distance_Å": 4.69, "neighbours": 4, "spins": "parallel", "J_meV": -0.03}, {"pair": "Fe–Fe", "distance_Å": 5.8, "neighbours": 8, "spins": "parallel", "J_meV": 0.03}, {"pair": "Fe–Fe", "distance_Å": 6.63, "neighbours": 2, "spins": "parallel", "J_meV": -0.19}]}, "ground_state": {"method": "r²SCAN+U", "program": "dft", "energy_above_hull_meV_per_atom": 4, "magnetic_order": "ferrimagnetic", "kind_of_order_is_decided_in_this_method": false}, "notes_on_the_results": {"notes": ["They are fitted to E = −Σ J e·e over pairs of unit vectors, so a positive J favours parallel spins. There are 14 couplings, out to 7.4 Å, which take in those of longer bonds. Of the couplings, 1 is too small to tell from none, and taken as none. The fit has no separate term for 3 bonds within that reach, the shortest at 6.63 Å, so their couplings are either missing or taken in by others. The fit misses the energies by 0.00 meV per spin, where those energies span 8.8 meV per spin.", "All of one atom's couplings add up to: Ni +8.14, Fe +8.31 meV. In such a sum each counts as positive where it favours this order. In the model, parallel spins lie 8.6 meV per spin above this order, with the structure held.", "In the model this order is stable against every small turn, so no spiral, canting or other order lies lower.", "The magnons are from linear spin-wave theory without anisotropy. Their stiffness is the geometric mean of three principal values that run from 3.7 to 42 meV Å².", "With the same couplings, quantum spins that all had one S would have mean-field and Curie–Weiss temperatures (S + 1)/S times as large as these classical ones. But the model's moments differ in size, and if the real spins do too, no such factor holds.", "The remaining notes are on the crystal's structure and ground state.", "The magnetic order is undecided, since the lowest states are too close to rank with confidence.", "The gap depends on the order: in r²SCAN+U and on the same k-points, another state, with opposed spins and no net moment, has a gap that is 0.14 eV wider."]}, "run_times": {"this_property": ["r²SCAN+U single point, 14 runs (spin-polarised): from 23 s (18 atoms, 75 k-points) to 66 s (36 atoms, 24 k-points) on 4 vCPUs, summing to 9.7 min.", "r²SCAN+U single point, 7 runs (36 atoms, spin-polarised): from 17 s (32 k-points) to 30 s (24 k-points) on 16 vCPUs (AMD EPYC), summing to 2.7 min.", "UppASD, classical Heisenberg Monte Carlo temperature scan with the model's ground state and spin waves (4 spins and 48 couplings per cell, supercells of some thousands of spins): 44 s on 16 vCPUs (AMD EPYC).", "Together these used 93 vCPU-minutes."]}}